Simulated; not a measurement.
{"formula": "Na2BaPu2O7", "space_group": "I4/mmm", "property": "magnetic ground state among collinear orders", "method": {"name": "r²SCAN", "program": "dft", "known_error": "On compounds of Ce, Yb and the actinides in our tests, it told rightly whether a magnet has a net moment or is an antiferromagnet in 29 of 41, and gave moments to 30 of 43 that have no magnetic order."}, "notes": ["The moments are spins alone, and a site's is that within a sphere whose radius is about 0.4 of its atom's shortest bond.", "A label such as O2 counts that element's sites, in the structure's order.", "A partly filled 5f shell has several states in r²SCAN, and a calculation can end in one that is up to 0.1 eV per atom above the lowest, with another gap and another ranking of the magnetic orders.", "The moments on plutonium are the spins alone, without the orbital moment, which opposes the spin and is usually as large or larger. The real moments on plutonium, and their order, may be quite different, or they may vanish.", "r²SCAN puts the filled 5f levels of plutonium too high and the empty ones too low, so the real gap may be much wider than r²SCAN's, as it was by 1.5 to 2 eV in our tests of three dioxides."], "caution": "Some of these results are doubtful; see the notes after them.", "values": {"magnetic_order": "antiferromagnetic", "kind_of_order_is_decided_in_this_method": true, "net_moment_μB_per_formula_unit": 0.0, "site_moments_μB": {"Pu": [2.62, -2.62], "O2": [0.05, -0.05], "O3": [0.03, -0.03, 0.0]}, "list_of_orders_from_another_structure_or_filling": [{"order": "the ground state's order (spins opposed in all of the Pu–Pu pairs at 4.28 Å, half at 4.35 Å and half at 6.28 Å)", "energy_meV_per_magnetic_atom": -221}, {"order": "spins opposed in none of the Pu–Pu pairs at 4.28 Å, half at 4.35 Å and half at 6.28 Å", "energy_meV_per_magnetic_atom": -212}, {"order": "spins opposed in all of the Pu–Pu pairs at 4.28 Å, all at 4.35 Å and half at 6.28 Å", "energy_meV_per_magnetic_atom": -175}, {"order": "spins opposed in none of the Pu–Pu pairs at 4.28 Å, all at 4.35 Å and half at 6.28 Å", "energy_meV_per_magnetic_atom": -118}, {"order": "parallel spins", "energy_meV_per_magnetic_atom": 0}]}, "structure": {"cell": {"a": 4.338, "c": 19.744}, "sites": [["Na", "4d", 0, 0.5, 0.25], ["Ba", "2a", 0, 0, 0], ["Pu", "4e", 0, 0, 0.3908], ["O", "2b", 0, 0, 0.5], ["O", "4e", 0, 0, 0.2898], ["O", "8g", 0, 0.5, 0.0997]], "relaxed_in": "r²SCAN", "starting_structure": "a calculated one from the Alexandria database"}, "ground_state": {"method": "r²SCAN", "program": "dft", "energy_above_hull_meV_per_atom": 53}, "notes_on_the_results": {"notes": ["By their coarse meshes of k-points, the list's energies can be several meV off.", "Spins are opposed in all of the Pu–Pu pairs at 4.31 Å and in half at 4.34 Å. The spins form (101) layers 0.9 to 3.3 Å apart, two up and two down. The pairs that O bridges at over 140° are Pu–O–Pu at 4.31 Å (180°), all opposed; and Pu–O–Pu at 4.34 Å (170°), half opposed.", "This is the lowest state found from 13 collinear starts. The list's distances and energies, per Pu, are from rougher runs with fewer k-points, on the structure to which parallel spins first relaxed. With the two compared states relaxed and with the full k-points, this state lies 12.1 meV per Pu below parallel spins. The list leaves out further states, from −2.5 up. In the list, the state at 0 is a metal.", "Parallel spins gain 216 meV per Pu on leaving the crystal's symmetry, under which the electrons share a degenerate level's orbitals equally. That comes from filling some of those orbitals rather than others, together with the distortion, and mostly from the filling if the atoms hardly move. The comparison of the orders allows for it.", "Spin–orbit coupling, which the search of orders leaves out, splits an f shell's levels by itself, so the real crystal may gain nothing by distorting.", "In its magnetic order, a distortion shifts atoms by up to 0.03 Å, which is averaged out in the structure that is given.", "The list is from before parallel spins gained 216 meV per Pu, so its differences hold much of that gain, and aren't couplings of the spins.", "Its bands and formation energy have no values with spin–orbit coupling, since the further runs for that didn't find the crystal's gap again, even without the coupling.", "The sizes of their spin moments in μB with the coupling, and in brackets without it, are: Pu 2.54 (2.72)."]}}